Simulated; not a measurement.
{"material": "Sm on β-Ga₂O₃(001)", "family": "contacts to zinc oxide and gallium oxide", "design": {"semiconductor": "beta-Ga2O3", "face": "(001)", "contact": "Sm"}, "name": "Sm on β-Ga₂O₃(001)", "semiconductor": "beta-Ga2O3", "semiconductor_face": "(001)", "contact": "Sm", "contact_structure": "double hcp", "contact_space_group": "P6_3/mmc", "spin": "none, so any magnetic order is left out", "terminating_element": null, "segregated_element": null, "method": "Periodic cells of alternating semiconductor and contact, each with two interfaces and its own orientation of the contact, which takes the strain. The learned potential PET-MAD chose each cell's endings and arrangement. Our DFT code then relaxed all but the semiconductor's middle in r²SCAN (PAW, 480 eV). A barrier joins r²SCAN's Fermi level to the bulk's HSE06 band edges through the electrostatic potential in that middle. It and the interface energy are means of the cell's two interfaces. The interface energy is against the bulk semiconductor and the strained contact, whose strain energy is the learned potential's, at the chemical potentials given, which are in the middle of any range that is left free, and against the pure element for any added atoms. That with no reservoir has each cell at the potentials that favour it least, of those that the two crystals allow. A relaxation has settled once its forces are under 0.12 eV/Å and the next step promises under 0.03 eV, or once they are under 0.35 eV/Å and two steps have gained under 0.03 eV.", "check_against_measurements": {"summary": "This method failed its comparison with measurements on such contacts. Against published electron barriers of 28 contacts on ZnO and β-Ga₂O₃, it was 0.57 eV off (root mean square), and 0.28 eV too low on average. The difference between two contacts was 0.75 eV off, which is worse than the 0.25 eV of predicting none, as it makes barriers vary with the metal far more than measured ones do. Compounds and interface energies are unchecked. That comparison came before the search was made to favour stoichiometric faces, and a rerun of most of its cases was still worse than predicting none. The calculated gaps of ZnO and β-Ga₂O₃ are only 2.50 and 4.19 eV, against a measured 3.35 (as quoted in Allen's thesis, University of Canterbury, 2008) and 4.88 (as quoted by Mock et al., Physical Review B 96, 245205, 2017), so hole barriers are probably too low. So these values are this method's, and aren't known to be a real contact's.", "properties": {}}, "known_limit": "Where our DFT code holds a lanthanide's 4f shell in the core, it uses pslibrary's PAW files with an added f projector. That projector was set by agreement with VASP, so a repeat in VASP isn't wholly independent.", "notes": ["the 4f electrons of Sm are held in the core, as for a trivalent atom", "every interface is clean and at 0 K; the search lets the outer 3 to 4 Å of each crystal mix, which for a reactive metal can take up most or all of the contact, as that may be only 11 Å thick", "the search is short and can miss the lowest arrangement, and the barriers have no image lowering or band bending", "the k-mesh is shifted to leave out the zone's centre, so states at a band's very edge aren't sampled; a negative barrier means that the Fermi level lies in the band, and its size is rough", "the learned potential was given Y in place of Sm", "in choosing the cells, any more or less O than a stoichiometric face has was priced at whichever end of the semiconductor's range of chemical potentials favours it least"], "caution": "Some of these results are doubtful; see the notes after them.", "electron_barrier_eV": -0.12, "hole_barrier_eV": 4.31, "hse06_band_gap_eV": 4.19, "interface_energy_J_per_m2": -7.13, "interface_energy_with_no_reservoir_J_per_m2": -4.88, "values_are": "means over the cells", "cells_without_a_result": 0, "barrier_standard_error_eV": 0.27, "barrier_standard_error_is": "from the 0.27 eV by which such a contact's cells usually scatter", "chemical_potentials_against_the_elements_eV": {"Ga": -2.61, "O": -1.74, "Sm": 0.0}, "cells": [{"contact_face": "(0001)", "contact_strains_percent": [4.0, -7.0], "area_angstrom2": 55.9, "formula": "Ga48O81Sm36", "electron_barrier_eV": -0.12, "hole_barrier_eV": 4.31, "interface_energy_J_per_m2": -7.13, "k_mesh": [4, 4, 1], "largest_force_eV_per_angstrom": 0.182, "relaxation_settled": false, "thickest_mixed_layer_angstrom": 4.9, "contact_atoms": 36, "contact_atoms_over_3.6_angstrom_from_the_semiconductors": 17, "structure_from_the_learned_potential": {"lattice_angstrom": [[-1.519, 6.128, 0.0], [-9.115, 0.0, 0.0], [-3.207, 0.151, 44.154]], "species": ["Sm", "Sm", "Sm", "Sm", "Sm", "O", "O", "O", "Sm", "Sm", "Sm", "Sm", "Sm", "O", "O", "O", "O", "O", "Ga", "Ga", "O", "Ga", "O", "O", "Ga", "Ga", "Ga", "O", "O", "O", "O", "O", "O", "Ga", "Ga", "Ga", "O", "O", "O", "Ga", "Ga", "Ga", "O", "O", "O", "O", "O", "O", "Ga", "Ga", "Ga", "O", "O", "O", "Ga", "Ga", "Ga", "O", "O", "O", "O", "O", "O", "Ga", "Ga", "Ga", "O", "O", "O", "Ga", "Ga", "Ga", "O", "O", "O", "O", "O", "O", "Ga", "Ga", "Ga", "O", "O", "O", "Ga", "Ga", "Ga", "O", "O", "O", "O", "O", "O", "Ga", "Ga", "Ga", "O", "O", "O", "Ga", "Ga", "Ga", "O", "O", "O", "O", "O", "O", "Ga", "Ga", "Ga", "O", "O", "O", "Ga", "Ga", "Ga", "O", "O", "O", "O", "O", "O", "Ga", "Ga", "Ga", "Ga", "Sm", "O", "Ga", "Ga", "Sm", "O", "O", "Sm", "Sm", "O", "O", "Sm", "Sm", "O", "O", "O", "O", "O", "Sm", "Sm", "Sm", "Sm", "Sm", "Sm", "Sm", "Sm", "Sm", "Sm", "Sm", "Sm", "Sm", "Sm", "Sm", "Sm", "Sm", "Sm", "Sm", "Sm"], "cartesian_positions_angstrom": [[-7.122, 0.818, -15.935], [-6.184, 4.502, -15.892], [-9.513, 3.355, -15.784], [-2.889, 5.884, -15.713], [-3.954, 1.97, -15.708], [-9.761, 3.355, -13.611], [-2.774, 5.986, -13.478], [-3.705, 1.896, -13.438], [-2.702, 3.79, -13.045], [-8.46, 5.021, -12.643], [-5.789, 2.23, -12.604], [-4.842, 6.084, -12.473], [-9.287, 1.518, -12.324], [-7.66, 3.193, -11.88], [-4.632, 3.958, -11.78], [-5.267, 0.194, -11.452], [-7.864, 0.191, -10.95], [-1.722, 0.245, -10.754], [-1.591, 3.459, -10.373], [-4.562, 3.419, -10.005], [-6.047, 2.296, -10.002], [-7.673, 3.174, -9.995], [-9.243, 2.236, -9.913], [-3.113, 2.348, -9.883], [-6.192, 0.388, -9.714], [-9.204, 0.342, -9.504], [-2.926, 0.586, -9.28], [-7.623, 4.701, -8.99], [-1.571, 4.656, -8.836], [-4.605, 4.777, -8.812], [-4.593, 0.618, -8.242], [-7.602, 0.604, -8.228], [-1.482, 0.622, -8.037], [-9.125, 4.855, -7.448], [-6.082, 4.873, -7.407], [-3.032, 4.825, -7.362], [-6.091, 2.932, -7.253], [-9.08, 2.942, -7.214], [-3.059, 2.91, -7.175], [-7.588, 1.917, -6.831], [-4.59, 1.931, -6.825], [-1.495, 2.021, -6.767], [-1.502, 5.176, -6.28], [-7.603, 5.206, -6.312], [-4.567, 5.211, -6.272], [-7.593, 1.483, -5.074], [-4.568, 1.479, -5.072], [-1.515, 1.489, -5.047], [-1.519, 4.751, -4.484], [-7.596, 4.751, -4.484], [-4.557, 4.751, -4.484], [-9.115, 3.757, -4.196], [-6.076, 3.757, -4.196], [-3.038, 3.757, -4.196], [-9.115, 1.848, -3.866], [-6.076, 1.848, -3.866], [-3.038, 1.848, -3.866], [-1.519, 6.085, -3.178], [-7.596, 6.085, -3.178], [-4.557, 6.085, -3.178], [-7.596, 2.013, -2.462], [-4.557, 2.013, -2.462], [-1.519, 2.013, -2.462], [-7.596, 0.123, -1.775], [-4.557, 0.123, -1.775], [-1.519, 0.123, -1.775], [-9.115, 4.341, -1.445], [-6.076, 4.341, -1.445], [-3.038, 4.341, -1.445], [-7.596, 3.348, -1.156], [-4.557, 3.348, -1.156], [-1.519, 3.348, -1.156], [-9.115, 0.476, -0.616], [-6.076, 0.476, -0.616], [-3.038, 0.476, -0.616], [-7.596, 2.88, 0.616], [-4.557, 2.88, 0.616], [-1.519, 2.88, 0.616], [-9.115, 0.008, 1.156], [-6.076, 0.008, 1.156], [-3.038, 0.008, 1.156], [-9.115, 5.143, 1.445], [-6.076, 5.143, 1.445], [-3.038, 5.143, 1.445], [-9.115, 3.233, 1.775], [-6.076, 3.233, 1.775], [-3.038, 3.233, 1.775], [-9.115, 1.343, 2.462], [-6.076, 1.343, 2.462], [-3.038, 1.343, 2.462], [-7.596, 3.399, 3.178], [-4.557, 3.399, 3.178], [-1.519, 3.399, 3.178], [-7.596, 1.509, 3.866], [-4.557, 1.509, 3.866], [-1.519, 1.509, 3.866], [-9.115, 5.727, 4.196], [-6.076, 5.727, 4.196], [-3.038, 5.727, 4.196], [-7.596, 4.734, 4.484], [-4.557, 4.734, 4.484], [-1.519, 4.734, 4.484], [-9.116, 1.871, 5.046], [-6.062, 1.886, 5.053], [-3.047, 1.869, 5.069], [-7.614, 4.317, 6.291], [-4.581, 4.312, 6.306], [-1.496, 4.274, 6.268], [-9.128, 1.383, 6.793], [-3.035, 1.379, 6.815], [-6.04, 1.438, 6.801], [-1.529, 0.408, 7.155], [-4.56, 0.464, 7.307], [-7.562, 0.521, 7.22], [-9.145, 4.711, 7.43], [-3.0, 4.571, 7.385], [-6.112, 4.693, 7.453], [-2.937, 2.683, 8.192], [-9.22, 2.689, 8.161], [-6.021, 2.806, 8.124], [-1.512, 5.122, 8.776], [-4.334, 4.777, 8.928], [-7.696, 4.76, 8.85], [-7.597, 2.84, 9.258], [-1.522, 2.271, 9.566], [-4.489, 2.893, 9.584], [-1.497, -0.437, 9.886], [-9.124, 5.218, 10.57], [-1.524, 3.644, 10.865], [-7.643, 2.04, 11.458], [-0.92, 0.767, 11.767], [-4.878, 1.772, 12.591], [-9.018, 4.898, 12.859], [-6.031, 5.826, 12.924], [-1.43, 3.349, 12.981], [-7.176, 4.15, 13.827], [-6.204, 2.069, 14.378], [-3.553, 3.324, 13.607], [-7.983, 0.663, 13.861], [-4.074, 5.559, 13.827], [-8.892, 2.602, 15.236], [-1.989, 5.483, 15.092], [-5.427, 4.365, 15.316], [-3.073, 0.907, 15.505], [-8.065, 5.704, 15.497], [-3.855, 2.968, 15.91], [-6.927, 2.075, 16.578], [-9.575, 4.497, 16.501], [-6.14, 5.795, 16.706], [-1.117, 1.028, 16.506], [-4.959, 1.791, 19.527], [-4.021, 5.402, 19.596], [-1.677, 2.952, 19.511], [-8.317, 0.528, 19.559], [-7.447, 4.177, 19.629], [-7.014, 2.176, 22.519], [-6.121, 5.845, 22.5], [-3.702, 3.408, 22.502], [-1.267, 0.958, 22.473], [-9.48, 4.619, 22.479], [-5.777, 3.838, 25.559], [-3.33, 1.369, 25.442], [-2.386, 5.068, 25.419], [-9.111, 2.591, 25.414], [-8.193, 6.28, 25.461]]}, "structure_relaxed_in_r2scan": {"lattice_angstrom": [[-1.519, 6.128, 0.0], [-9.115, 0.0, 0.0], [-3.733, 0.242, 44.796]], "species": ["Sm", "Sm", "Sm", "Sm", "Sm", "O", "O", "O", "Sm", "Sm", "Sm", "Sm", "Sm", "O", "O", "O", "O", "O", "Ga", "Ga", "O", "Ga", "O", "O", "Ga", "Ga", "Ga", "O", "O", "O", "O", "O", "O", "Ga", "Ga", "Ga", "O", "O", "O", "Ga", "Ga", "Ga", "O", "O", "O", "O", "O", "O", "Ga", "Ga", "Ga", "O", "O", "O", "Ga", "Ga", "Ga", "O", "O", "O", "O", "O", "O", "Ga", "Ga", "Ga", "O", "O", "O", "Ga", "Ga", "Ga", "O", "O", "O", "O", "O", "O", "Ga", "Ga", "Ga", "O", "O", "O", "Ga", "Ga", "Ga", "O", "O", "O", "O", "O", "O", "Ga", "Ga", "Ga", "O", "O", "O", "Ga", "Ga", "Ga", "O", "O", "O", "O", "O", "O", "Ga", "Ga", "Ga", "O", "O", "O", "Ga", "Ga", "Ga", "O", "O", "O", "O", "O", "O", "Ga", "Ga", "Ga", "Ga", "Sm", "O", "Ga", "Ga", "Sm", "O", "O", "Sm", "Sm", "O", "O", "Sm", "Sm", "O", "O", "O", "O", "O", "Sm", "Sm", "Sm", "Sm", "Sm", "Sm", "Sm", "Sm", "Sm", "Sm", "Sm", "Sm", "Sm", "Sm", "Sm", "Sm", "Sm", "Sm", "Sm", "Sm"], "cartesian_positions_angstrom": [[-6.962, 0.794, -16.3], [-6.051, 4.493, -16.201], [-9.348, 3.317, -15.988], [-2.664, 5.929, -15.864], [-3.771, 1.999, -15.967], [-9.686, 3.374, -13.767], [-2.617, 6.021, -13.57], [-3.708, 1.854, -13.682], [-2.691, 3.76, -13.153], [-8.55, 5.115, -12.782], [-5.85, 2.303, -12.889], [-4.822, 6.092, -12.56], [-9.263, 1.586, -12.391], [-7.626, 3.349, -11.838], [-4.615, 3.898, -11.764], [-5.26, 0.297, -11.472], [-7.852, 0.176, -10.848], [-1.696, 0.189, -10.694], [-1.584, 3.464, -10.38], [-4.579, 3.374, -10.016], [-6.085, 2.313, -9.849], [-7.67, 3.225, -10.0], [-9.23, 2.27, -9.866], [-3.097, 2.35, -9.838], [-6.226, 0.406, -9.79], [-9.214, 0.352, -9.503], [-2.922, 0.571, -9.283], [-7.612, 4.741, -8.95], [-1.572, 4.655, -8.796], [-4.604, 4.741, -8.789], [-4.549, 0.629, -8.182], [-7.616, 0.611, -8.159], [-1.497, 0.622, -8.003], [-9.133, 4.885, -7.448], [-6.085, 4.893, -7.423], [-3.029, 4.831, -7.372], [-6.091, 2.958, -7.138], [-9.079, 2.97, -7.134], [-3.058, 2.93, -7.09], [-7.588, 1.927, -6.823], [-4.586, 1.94, -6.821], [-1.494, 2.025, -6.772], [-1.51, 5.204, -6.248], [-7.6, 5.221, -6.287], [-4.564, 5.215, -6.253], [-7.596, 1.493, -5.04], [-4.564, 1.492, -5.042], [-1.514, 1.508, -5.024], [-1.519, 4.751, -4.484], [-7.596, 4.751, -4.484], [-4.557, 4.751, -4.484], [-9.115, 3.757, -4.196], [-6.076, 3.757, -4.196], [-3.038, 3.757, -4.196], [-9.115, 1.848, -3.866], [-6.076, 1.848, -3.866], [-3.038, 1.848, -3.866], [-1.519, 6.085, -3.178], [-7.596, 6.085, -3.178], [-4.557, 6.085, -3.178], [-7.596, 2.013, -2.462], [-4.557, 2.013, -2.462], [-1.519, 2.013, -2.462], [-7.596, 0.123, -1.775], [-4.557, 0.123, -1.775], [-1.519, 0.123, -1.775], [-9.115, 4.341, -1.445], [-6.076, 4.341, -1.445], [-3.038, 4.341, -1.445], [-7.596, 3.348, -1.156], [-4.557, 3.348, -1.156], [-1.519, 3.348, -1.156], [-9.115, 0.476, -0.616], [-6.076, 0.476, -0.616], [-3.038, 0.476, -0.616], [-7.596, 2.88, 0.616], [-4.557, 2.88, 0.616], [-1.519, 2.88, 0.616], [-9.115, 0.008, 1.156], [-6.076, 0.008, 1.156], [-3.038, 0.008, 1.156], [-9.115, 5.143, 1.445], [-6.076, 5.143, 1.445], [-3.038, 5.143, 1.445], [-9.115, 3.233, 1.775], [-6.076, 3.233, 1.775], [-3.038, 3.233, 1.775], [-9.115, 1.343, 2.462], [-6.076, 1.343, 2.462], [-3.038, 1.343, 2.462], [-7.596, 3.399, 3.178], [-4.557, 3.399, 3.178], [-1.519, 3.399, 3.178], [-7.596, 1.509, 3.866], [-4.557, 1.509, 3.866], [-1.519, 1.509, 3.866], [-9.115, 5.727, 4.196], [-6.076, 5.727, 4.196], [-3.038, 5.727, 4.196], [-7.596, 4.734, 4.484], [-4.557, 4.734, 4.484], [-1.519, 4.734, 4.484], [-9.111, 1.846, 5.028], [-6.064, 1.861, 5.021], [-3.046, 1.844, 5.042], [-7.614, 4.311, 6.255], [-4.579, 4.325, 6.289], [-1.506, 4.251, 6.238], [-9.108, 1.382, 6.805], [-3.005, 1.349, 6.808], [-6.049, 1.39, 6.779], [-1.493, 0.396, 7.117], [-4.545, 0.443, 7.238], [-7.563, 0.462, 7.157], [-9.138, 4.653, 7.453], [-2.988, 4.598, 7.411], [-6.132, 4.675, 7.448], [-2.949, 2.662, 8.134], [-9.169, 2.71, 8.108], [-6.05, 2.776, 8.036], [-1.467, 4.981, 8.75], [-4.275, 4.693, 8.935], [-7.63, 4.743, 8.826], [-7.588, 2.823, 9.293], [-1.584, 2.441, 9.608], [-4.542, 2.796, 9.427], [-1.394, -0.846, 10.148], [-9.079, 5.215, 10.729], [-1.927, 3.855, 10.942], [-7.989, 2.098, 11.491], [-1.236, 1.051, 11.513], [-5.157, 1.87, 12.244], [-9.336, 4.963, 12.95], [-6.474, 5.892, 12.739], [-1.824, 3.354, 13.358], [-7.465, 4.266, 14.069], [-6.472, 2.224, 14.722], [-4.151, 3.561, 13.28], [-8.248, 0.738, 14.095], [-4.371, 5.794, 13.608], [-9.348, 2.696, 15.155], [-2.39, 5.313, 14.942], [-5.574, 4.956, 15.374], [-2.879, 1.666, 14.791], [-8.405, 5.71, 15.662], [-4.532, 2.962, 15.667], [-7.514, 1.862, 16.984], [-10.042, 4.544, 16.751], [-6.599, 5.597, 17.212], [-1.597, 1.038, 16.54], [-5.031, 2.158, 19.431], [-4.107, 5.556, 19.828], [-1.823, 2.95, 19.867], [-8.431, 0.503, 19.959], [-7.759, 4.129, 19.93], [-7.304, 2.246, 22.855], [-6.406, 6.001, 22.594], [-4.038, 3.441, 22.624], [-1.518, 1.032, 22.751], [-9.79, 4.615, 22.854], [-6.095, 3.941, 25.774], [-3.662, 1.491, 25.662], [-2.776, 5.093, 25.659], [-9.392, 2.632, 25.681], [-8.463, 6.353, 25.732]]}}], "notes_on_the_results": {"notes": ["in cell 1 one or more of the contact's atoms have at least four O neighbours, as in their oxide, which the mixed layer's thickness can miss; the barrier is that of this reacted interface", "in cell 1 the two interfaces together hold much more O than the semiconductor's formula gives, as the search could add and remove atoms; a real contact with less O to draw on could have another barrier", "the relaxation of cell 1 stopped before it had settled, so those values aren't a fully relaxed interface's", "at electron barriers under 0.31 eV the Fermi level is inside r²SCAN's own conduction band, whose electrons may hold the barrier up", "in its cell the two crystals have mixed, so the interface isn't abrupt: the barrier there is that of the mixed layer found, and not of the contact's own crystal and face, and the interface energy includes the heat of that reaction, as far as this thin cell and short search let it go", "the search could add or remove atoms at the chemical potentials given, as if from a reservoir, and the interface energy includes what that gained; had the two crystals been their only source, with pure elements left over, the same cells would give −4.88 J/m², or less if those elements reacted in turn", "the valence edge is the highest level on the k-mesh, without spin–orbit coupling, so the gap and the hole barrier may be a little over this method's converged values"]}, "run_times": ["structure search with the learned potential PET-MAD, 2 runs (165 to 214 atoms): 1,176 to 1,337 s each on 16 vCPUs (AMD EPYC).", "r²SCAN relaxation in our DFT code (165 atoms): 630 s on 16 vCPUs (Intel Xeon).", "r²SCAN single point in our DFT code (165 atoms): 1,095 s on 16 vCPUs (AMD EPYC)."]}